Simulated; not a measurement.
{"formula": "Mg5Zn3In3", "space_group": "P1", "property": "electric field gradients and quadrupole couplings", "method": {"name": "r²SCAN", "program": "dft", "known_error": "In our tests on 74 crystals, 83 quadrupole couplings of various elements lay typically 10% from the measured ones, and within 25% four times in five, though small ones can be far off."}, "notes": ["The gradients are for atoms at rest. Vzz is the tensor's principal value of largest size. A coupling is the size of eQVzz/h, for the isotope's tabulated quadrupole moment Q (Stone, IAEA, INDC(NDS)-0833, 2021). A site's number counts its element's sites in the structure's order.", "Spin–orbit coupling is left out, which can move the gradients at and beside In. In our tests it moved some heavy elements' by next to nothing, and Bi's in Bi₂Se₃ by over half."], "caution": "Some of these results are doubtful; see the notes after them.", "values": {"sites": {"Mg1": {"Vzz_1e21_V_per_m2": -0.44, "asymmetry": 0.8, "isotope": "25Mg", "quadrupole_coupling_size_MHz": 2.09, "highest_NQR_line_MHz": 0.572}, "Mg2": {"Vzz_1e21_V_per_m2": -0.45, "asymmetry": 0.36, "isotope": "25Mg", "quadrupole_coupling_size_MHz": 2.16, "highest_NQR_line_MHz": 0.632}, "Mg3": {"Vzz_1e21_V_per_m2": -0.46, "asymmetry": 0.71, "isotope": "25Mg", "quadrupole_coupling_size_MHz": 2.21, "highest_NQR_line_MHz": 0.614}, "Mg4": {"Vzz_1e21_V_per_m2": -0.44, "asymmetry": 0.32, "isotope": "25Mg", "quadrupole_coupling_size_MHz": 2.14, "highest_NQR_line_MHz": 0.629}, "Mg5": {"Vzz_1e21_V_per_m2": 1.43, "asymmetry": 0.48, "isotope": "25Mg", "quadrupole_coupling_size_MHz": 6.88, "highest_NQR_line_MHz": 1.98}, "Zn1": {"Vzz_1e21_V_per_m2": 3.03, "asymmetry": 0.34, "isotope": "67Zn", "quadrupole_coupling_size_MHz": 8.94, "highest_NQR_line_MHz": 2.62}, "Zn2": {"Vzz_1e21_V_per_m2": 1.51, "asymmetry": 0.67, "isotope": "67Zn", "quadrupole_coupling_size_MHz": 4.45, "highest_NQR_line_MHz": 1.24}, "Zn3": {"Vzz_1e21_V_per_m2": 1.45, "asymmetry": 0.75, "isotope": "67Zn", "quadrupole_coupling_size_MHz": 4.29, "highest_NQR_line_MHz": 1.18}, "In1": {"Vzz_1e21_V_per_m2": 6.34, "asymmetry": 0.36, "Vzz_axis": "at 76° to its shortest bond (to Zn)", "isotope": "115In", "quadrupole_coupling_size_MHz": 118, "highest_NQR_line_MHz": 19.5}, "In2": {"Vzz_1e21_V_per_m2": 6.53, "asymmetry": 0.33, "Vzz_axis": "towards a neighbouring Mg", "isotope": "115In", "quadrupole_coupling_size_MHz": 122, "highest_NQR_line_MHz": 20.1}, "In3": {"Vzz_1e21_V_per_m2": 11.5, "asymmetry": 0.63, "Vzz_axis": "at 85° to its shortest bond (to Zn)", "isotope": "115In", "quadrupole_coupling_size_MHz": 214, "highest_NQR_line_MHz": 34.5}}}, "structure": {"cell": {"a": 5.127, "b": 6.166, "c": 8.239, "alpha": 111.97, "beta": 108.21, "gamma": 90.26}, "sites": [["Mg", "1a", 0, 0, 0], ["Mg", "1a", 0.0138, 0.5053, 0.9901], ["Mg", "1a", 0.3501, 0.3493, 0.6988], ["Mg", "1a", 0.3744, 0.8646, 0.7091], ["Mg", "1a", 0.48, 0.0617, 0.3494], ["Zn", "1a", 0.179, 0.4365, 0.3494], ["Zn", "1a", 0.5247, 0.7567, 0.0219], ["Zn", "1a", 0.853, 0.0836, 0.6772], ["In", "1a", 0.5602, 0.3188, 0.1063], ["In", "1a", 0.8043, 0.5624, 0.5925], ["In", "1a", 0.9774, 0.8612, 0.3498]], "relaxed_in": "r²SCAN", "starting_structure": "a calculated one from the Alexandria database"}, "ground_state": {"method": "r²SCAN", "program": "dft", "energy_above_hull_meV_per_atom": 101, "magnetic_order": "none"}, "notes_on_the_results": {"notes": ["By Löwdin's projections, In1's p orbital along the axis of Vzz holds 0.90 electrons, and the two across it 1.09 each on average; In2's p orbital along the axis of Vzz holds 0.90 electrons, and the two across it 1.09 each on average; In3's p orbital along the axis of Vzz holds 0.90 electrons, and the two across it 1.18 each on average. These counts move charge from anions to cations, so they compare only between sites with like neighbours, and to about 0.03 electron. In our tests such counts followed large changes of a gradient, but not always those of about 10%.", "At Mg1, Mg2, Mg3, Mg4, Mg5, Zn1, Zn2 and Zn3, a coarser mesh of k-points may change the gradient by up to a quarter, or by 0.04 × 10²¹ V/m² where it is small.", "Where the asymmetry is near 1, Vzz's sign and axis say little.", "The remaining notes are on the crystal's structure and ground state.", "The crystal's structure is within 0.1 Å of space group Cm."]}, "run_times": {"this_property": ["r²SCAN single point with electric field gradients, 2 runs (11 atoms): 43 s (420 k-points) and 1.9 min (896 k-points) on 16 vCPUs (Intel Xeon).", "r²SCAN single point (11 atoms, 420 k-points): 63 s on 16 vCPUs (Intel Xeon).", "Together these used 59 vCPU-minutes."]}}